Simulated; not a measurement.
{"series": "The ions of M(NHtBu)(OMe)3, in the gas", "what_changes": "the central atom, M", "about": "These values are gathered from the members' own records, and the series may have further members that aren't given here. A pair of members is compared in the methods that have both. The methods disagree on it if two put it in opposite orders, each by more than any stated margin, and it's otherwise too close to tell if one is within that margin. Signs are counted likewise. A percentage is null where the mean size is within the margin. Agreement between methods doesn't show that they're right.", "quantities": [{"quantity": "the vertical ionisation energy, in eV", "methods_and_checks": ["Single points in PySCF, in a triple-zeta basis with diffuse functions (quadruple zeta for CCSD(T)), on ωB97X-D3(BJ) structures, with a shared spin–orbit shift and, unless the value is vertical, zero-point energy. A member may never have been made. The check that follows covers only the members that are marked as within it. On 24 measured vertical ionisation energies of transition metals' compounds (d⁰ and d¹⁰ halides and oxides, metallocenes and two carbonyls), ωB97M-V is off by a mean of 0.22 eV (2.3%), which passes the limit of 5% that was set beforehand, as do its trends."], "members": [{"member": "Ti(NHtBu)(OMe)3", "ωB97M-V": 8.24, "PBE0-D3(BJ)": 8.0, "r²SCAN-D4": 7.82, "B2GP-PLYP-D3(BJ)": 8.16}, {"member": "Zr(NHtBu)(OMe)3", "ωB97M-V": 8.03, "PBE0-D3(BJ)": 7.79, "r²SCAN-D4": 7.61, "B2GP-PLYP-D3(BJ)": 7.98}, {"member": "Hf(NHtBu)(OMe)3", "ωB97M-V": 8.05, "PBE0-D3(BJ)": 7.81, "r²SCAN-D4": 7.61, "B2GP-PLYP-D3(BJ)": 8.01}], "agreement": {"margin": 0.05, "all methods": {"on_each_member's_sign": {"agree": 3, "disagree": 0}, "on_each_pair's_order": {"agree": 2, "disagree": 0, "too_close_to_tell": 1}}, "PBE0-D3(BJ) against ωB97M-V": {"on_each_member's_sign": {"agree": 3, "disagree": 0}, "on_each_pair's_order": {"agree": 2, "disagree": 0, "too_close_to_tell": 1}, "mean_difference": -0.24, "mean_absolute_difference_as_percent_of_the_mean_size": 3.0, "mean_absolute_difference_in_changes_between_members_as_percent_of_their_mean_size": 0.0}, "r²SCAN-D4 against ωB97M-V": {"on_each_member's_sign": {"agree": 3, "disagree": 0}, "on_each_pair's_order": {"agree": 2, "disagree": 0, "too_close_to_tell": 1}, "mean_difference": -0.427, "mean_absolute_difference_as_percent_of_the_mean_size": 5.3, "mean_absolute_difference_in_changes_between_members_as_percent_of_their_mean_size": 9.5}, "B2GP-PLYP-D3(BJ) against ωB97M-V": {"on_each_member's_sign": {"agree": 3, "disagree": 0}, "on_each_pair's_order": {"agree": 2, "disagree": 0, "too_close_to_tell": 1}, "mean_difference": -0.0567, "mean_absolute_difference_as_percent_of_the_mean_size": 0.7, "mean_absolute_difference_in_changes_between_members_as_percent_of_their_mean_size": 19.0}}}, {"quantity": "the adiabatic ionisation energy, in eV", "methods_and_checks": ["Single points in PySCF, in a triple-zeta basis with diffuse functions (quadruple zeta for CCSD(T)), on ωB97X-D3(BJ) structures, with a shared spin–orbit shift and, unless the value is vertical, zero-point energy. A member may never have been made. Each ion has the lowest form that any start reached. Other isomers weren't searched for, and may lie lower. The check that follows covers only the members that are marked as within it. On 23 measured adiabatic ionisation energies of transition metals' compounds (small oxides, carbonyls, Cp compounds and three monofluorides), ωB97M-V is off by a mean of 0.22 eV (2.9%), which passes the limit of 5% that was set beforehand, as do its trends."], "members": [{"member": "Ti(NHtBu)(OMe)3", "ωB97M-V": 7.37, "PBE0-D3(BJ)": 7.21, "r²SCAN-D4": 7.13, "B2GP-PLYP-D3(BJ)": 7.27}, {"member": "Zr(NHtBu)(OMe)3", "ωB97M-V": 7.39, "PBE0-D3(BJ)": 7.23, "r²SCAN-D4": 7.14, "B2GP-PLYP-D3(BJ)": 7.34}, {"member": "Hf(NHtBu)(OMe)3", "ωB97M-V": 7.5, "PBE0-D3(BJ)": 7.33, "r²SCAN-D4": 7.23, "B2GP-PLYP-D3(BJ)": 7.44}], "agreement": {"margin": 0.05, "all methods": {"on_each_member's_sign": {"agree": 3, "disagree": 0}, "on_each_pair's_order": {"agree": 2, "disagree": 0, "too_close_to_tell": 1}}, "PBE0-D3(BJ) against ωB97M-V": {"on_each_member's_sign": {"agree": 3, "disagree": 0}, "on_each_pair's_order": {"agree": 2, "disagree": 0, "too_close_to_tell": 1}, "mean_difference": -0.163, "mean_absolute_difference_as_percent_of_the_mean_size": 2.2, "mean_absolute_difference_in_changes_between_members_as_percent_of_their_mean_size": 7.7}, "r²SCAN-D4 against ωB97M-V": {"on_each_member's_sign": {"agree": 3, "disagree": 0}, "on_each_pair's_order": {"agree": 2, "disagree": 0, "too_close_to_tell": 1}, "mean_difference": -0.253, "mean_absolute_difference_as_percent_of_the_mean_size": 3.4, "mean_absolute_difference_in_changes_between_members_as_percent_of_their_mean_size": 23.1}, "B2GP-PLYP-D3(BJ) against ωB97M-V": {"on_each_member's_sign": {"agree": 3, "disagree": 0}, "on_each_pair's_order": {"agree": 2, "disagree": 0, "too_close_to_tell": 1}, "mean_difference": -0.07, "mean_absolute_difference_as_percent_of_the_mean_size": 0.9, "mean_absolute_difference_in_changes_between_members_as_percent_of_their_mean_size": 38.5}}}, {"quantity": "the adiabatic electron affinity, in eV", "methods_and_checks": ["Single points in PySCF, in a triple-zeta basis with diffuse functions (quadruple zeta for CCSD(T)), on ωB97X-D3(BJ) structures, with a shared spin–orbit shift and, unless the value is vertical, zero-point energy. A member may never have been made. Each ion has the lowest form that any start reached. Other isomers weren't searched for, and may lie lower. The check that follows covers only the members that are marked as within it. On 36 measured adiabatic electron affinities of transition metals' compounds (mostly oxides and carbonyls, with only two halides), ωB97M-V is off by a mean of 0.20 eV (9.8%), which passes the limit of 12% that was set beforehand, as do its trends."], "members": [{"member": "Ti(NHtBu)(OMe)3", "ωB97M-V": 0.56, "PBE0-D3(BJ)": 0.38, "r²SCAN-D4": 0.1, "B2GP-PLYP-D3(BJ)": 0.2}, {"member": "Zr(NHtBu)(OMe)3", "note": "In ωB97M-V the anion lies above the neutral and a free electron, so it's at best metastable.", "ωB97M-V": -0.5, "PBE0-D3(BJ)": -0.41, "r²SCAN-D4": -0.3, "B2GP-PLYP-D3(BJ)": -0.53}, {"member": "Hf(NHtBu)(OMe)3", "note": "In ωB97M-V the anion lies above the neutral and a free electron, so it's at best metastable.", "ωB97M-V": -0.68, "PBE0-D3(BJ)": -0.53, "r²SCAN-D4": -0.46, "B2GP-PLYP-D3(BJ)": -0.64}], "agreement": {"margin": 0.05, "all methods": {"on_each_member's_sign": {"agree": 3, "disagree": 0}, "on_each_pair's_order": {"agree": 3, "disagree": 0}}, "PBE0-D3(BJ) against ωB97M-V": {"on_each_member's_sign": {"agree": 3, "disagree": 0}, "on_each_pair's_order": {"agree": 3, "disagree": 0}, "mean_difference": 0.02, "mean_absolute_difference_as_percent_of_the_mean_size": 24.1, "mean_absolute_difference_in_changes_between_members_as_percent_of_their_mean_size": 26.6}, "r²SCAN-D4 against ωB97M-V": {"on_each_member's_sign": {"agree": 3, "disagree": 0}, "on_each_pair's_order": {"agree": 3, "disagree": 0}, "mean_difference": -0.0133, "mean_absolute_difference_as_percent_of_the_mean_size": 50.6, "mean_absolute_difference_in_changes_between_members_as_percent_of_their_mean_size": 54.8}, "B2GP-PLYP-D3(BJ) against ωB97M-V": {"on_each_member's_sign": {"agree": 3, "disagree": 0}, "on_each_pair's_order": {"agree": 3, "disagree": 0}, "mean_difference": -0.117, "mean_absolute_difference_as_percent_of_the_mean_size": 24.7, "mean_absolute_difference_in_changes_between_members_as_percent_of_their_mean_size": 32.3}}}, {"quantity": "the peak of the total cross section for ionisation by electrons, in Å²", "methods_and_checks": ["The binary-encounter-Bethe (BEB) model, on PySCF's Hartree–Fock orbitals with its threshold moved to DFT's ionisation energy, or on G₀W₀'s levels from ωB97X-D3(BJ). Both have core potentials beyond Ne. On 1 measured peak cross section of a transition metal's compound, BEB on Hartree–Fock's levels is off by 0.30 Å² (2.0%), but that is too few to judge."], "members": [{"member": "Ti(NHtBu)(OMe)3", "BEB on Hartree–Fock's levels": 28.4, "BEB on G₀W₀'s levels": 33.3}, {"member": "Zr(NHtBu)(OMe)3", "BEB on Hartree–Fock's levels": 29.5, "BEB on G₀W₀'s levels": 34.4}, {"member": "Hf(NHtBu)(OMe)3", "BEB on Hartree–Fock's levels": 29.4, "BEB on G₀W₀'s levels": 34.1}], "agreement": {"BEB on G₀W₀'s levels against BEB on Hartree–Fock's levels": {"on_each_member's_sign": {"agree": 3, "disagree": 0}, "on_each_pair's_order": {"agree": 3, "disagree": 0}, "mean_difference": 4.83, "mean_absolute_difference_as_percent_of_the_mean_size": 16.6, "mean_absolute_difference_in_changes_between_members_as_percent_of_their_mean_size": 18.2}}}, {"quantity": "the mean static electronic polarisability, in Å³", "methods_and_checks": ["ωB97M-V without its VV10 term, in PySCF, with all electrons in x2c-TZVPPall and diffuse functions. The polarisability is the electronic part alone, from the dipole in small static fields. The check that follows covers only the members that are marked as within it. On 16 measured polarisabilities (of hydrides, halides, three metallocenes and OsO4), ωB97M-V is off by a mean of 0.31 Å³ (3.6%), which passes the limit of 6% that was set beforehand, as do its trends."], "members": [{"member": "Ti(NHtBu)(OMe)3", "ωB97M-V": 22.5}, {"member": "Zr(NHtBu)(OMe)3", "ωB97M-V": 23.1}, {"member": "Hf(NHtBu)(OMe)3", "ωB97M-V": 22.7}]}]}